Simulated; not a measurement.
{"formula": "Sr2YbAmO6", "space_group": "P2_1/c", "property": "Bader charges", "method": {"name": "r²SCAN, with Bader's analysis of the density", "program": "our DFT code", "known_error": "In our tests on over 100 crystals, our DFT code's and VASP's mean charges of an element differed by 0.01 e in the median, and by about 0.3 e at most, in perchlorates, where our DFT code's match a calculation with all the electrons."}, "notes": ["A Bader charge is not an oxidation state: in a salt it's usually smaller, and in an alloy it also counts how the atoms share the space.", "Our own script averages the atoms' charges, and gives any maximum of the density on a bond between two like atoms of a non-metal or metalloid to those atoms.", "The values leave out spin–orbit coupling.", "The remaining notes are on the crystal's structure and ground state.", "Nearly all the compounds of Am from which the hull is built are copies of like elements' compounds, so a missing competing phase is likelier than usual.", "r²SCAN binds trivalent Yb too weakly, by about 0.6 eV for each Yb atom beyond its usual error, and divalent YbCl₂ by 0.4, in our tests against measurement. It also puts Yb's filled 4f levels too high, which narrows the gap of a compound of divalent Yb or closes it.", "A partly filled 5f shell has several states in r²SCAN, and a calculation can end in one that is up to 0.1 eV per atom above the lowest, with another gap and another ranking of the magnetic orders. In our tests against measurement, r²SCAN bound trivalent americium too weakly, by about 0.8 eV for each Am atom, and tetravalent by 0.4. So it can make americium divalent where it really isn't.", "The ground state's moments on americium are the spins alone, without the orbital moments that spin–orbit coupling brings. In trivalent americium, the usual kind, the orbital moment cancels the spin, so americium may really have no moment.", "r²SCAN puts the filled 5f levels of americium too high and the empty ones too low, so the real gap may be much wider than r²SCAN's, as it was by 1.5 to 2 eV in our tests of three dioxides.", "r²SCAN can choose the wrong magnetic order, or give one to a crystal that really has none."], "structure": {"cell": {"a": 5.901, "b": 5.994, "c": 10.253, "beta": 125.21}, "sites": [["Sr", "4e", 0.239, 0.0417, 0.7495], ["Yb", "2a", 0, 0, 0], ["Am", "2d", 0.5, 0, 0.5], ["O", "4e", 0.1652, 0.2034, 0.4524], ["O", "4e", 0.2461, 0.7124, 0.4484], ["O", "4e", 0.3476, 0.0332, 0.2551]], "relaxed_in": "r²SCAN", "starting_structure": "a guess, made by putting other elements into another crystal's structure, with its cell estimated from like compounds, by learned potentials and a fit to DFT's volumes"}, "values": {"mean_charges_e": {"Sr": 1.61, "Yb": 2.13, "Am": 2.4, "O": -1.29}, "mean_basin_volumes_Å3": {"Sr": 16.8, "Yb": 12.0, "Am": 14.3, "O": 14.7}}, "ground_state": {"method": "r²SCAN", "program": "our DFT code", "energy_above_hull_meV_per_atom": 0, "magnetic_order": "antiferromagnetic"}, "run_times": {"this_property": ["Our DFT code, r²SCAN single point with Bader charges (40 atoms, 75 k-points, spin-polarised): 6.3 min on 32 vCPUs (AMD EPYC)."]}}